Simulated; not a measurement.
{"formula": "Pd9Cu2Zn", "space_group": "P4/mmm", "property": "plasma frequency and Fermi velocity", "method": {"name": "r²SCAN", "program": "The DFT code and BoltzTraP2 26.3.1", "known_error": "In our tests on 28 metals, its plasma frequencies missed the measured ones by 13% in the median and were mostly too high, most of all in the magnets Fe and FeSn, at 1.7 and 2.6 times the measured."}, "notes": ["The sums over the Fermi surface are at 300 K, without spin–orbit coupling. The plasma frequency is Drude's, unscreened. All electrons are taken to have one mean free path λ, which isn't calculated. Correlations that make electrons heavier are left out."], "caution": "Some of these results are doubtful; see the notes after them.", "structure": {"cell": {"a": 3.848, "c": 11.552}, "sites": [["Pd", "1a", 0, 0, 0], ["Pd", "2e", 0, 0.5, 0.5], ["Pd", "2g", 0, 0, 0.3345], ["Pd", "4i", 0, 0.5, 0.1684], ["Cu", "2h", 0.5, 0.5, 0.3342], ["Zn", "1c", 0.5, 0.5, 0]], "relaxed_in": "r²SCAN", "starting_structure": "a calculated one from the Alexandria database"}, "values": {"plasma_frequency_eV": 5.87, "rms_fermi_velocity_1e5_m_per_s": 4.12, "resistivity_times_mean_free_path_1e-16_ohm_m2": 7.26, "lowest_plasma_frequency_eV": 5.63, "highest_plasma_frequency_eV": 5.99, "resistivity_times_mean_free_path_along_best_axis_1e-16_ohm_m2": 7.05, "resistivity_times_mean_free_path_along_worst_axis_1e-16_ohm_m2": 7.71}, "ground_state": {"method": "r²SCAN", "program": "dft", "energy_above_hull_meV_per_atom": 19, "magnetic_order": "none"}, "notes_on_the_results": {"notes": ["The plasma frequency is 5.99 eV in the ab plane and 5.63 along c, with a root mean square of 5.87. On their own k-mesh, these sums have 1.11 states per eV and atom at the Fermi level.", "The resistivity times λ is 7.05 × 10⁻¹⁶ Ω m² in the ab plane and 7.71 along c, with a harmonic mean of 7.26.", "A check of the slopes at some points suggests that the interpolation makes the plasma frequency about 4% too low."]}, "run_times": {"this_property": ["r²SCAN single point with band energies (12 atoms, 256 k-points, bands at 56 k-points): 27 s on 4 vCPUs (AMD EPYC).", "r²SCAN single point with band energies, 42 runs (12 atoms, 256 k-points): from 16 s (bands at 300 k-points) to 34 s (bands at 666 k-points) on 16 vCPUs (AMD EPYC), summing to 17 min.", "BoltzTraP2, band interpolation and Boltzmann transport, 5 runs (12 atoms): from 5 s (9 bands, 56 irreducible k-points) to 31 s (11 bands, 1,944 irreducible k-points) on 4 vCPUs (Intel Xeon), summing to 70 s.", "BoltzTraP2, band interpolation and Boltzmann transport, 2 runs (12 atoms, 11 bands): 2.4 min (5,325 irreducible k-points) and 19 min (14,700 irreducible k-points) on 32 vCPUs (AMD EPYC).", "Together these used 16 vCPU-hours."]}}